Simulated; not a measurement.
{"formula": "LaUZn2Sb2O2", "space_group": "P4mm", "property": "orbital make-up of the electronic states", "method": {"name": "r²SCAN, with Löwdin's projections of the states", "program": "our DFT code", "known_error": "In our tests on 61 crystals, our DFT code and VASP agreed within 0.05 eV on a centre and 1 point on a share nine times in ten, but another choice of orbitals often changes a share by 10 to 60% of itself, and typically moves a centre by 0.1 eV, or by 0.3 for an early metal's d and 0.7 for a metal's p."}, "notes": ["Our DFT code projects the states on free atoms' orbitals, made orthogonal by Löwdin's method, and our own script averages over energy, so counts and shares are approximate.", "A shell's centre is the mean energy of the middle 80% of its filled states, over all its element's atoms, and its marks are the means around their 10% and 90% points. Its count includes its share of the bonds, so a formally empty shell has one too.", "What a shell has below the lowest energy that is counted, as in the 2s bands of N, O and F, is left out, so its count can be short.", "In our tests against measurement (in arXiv:1505.05245 and arXiv:2007.11150), r²SCAN put the d states of Zn and Cd 1.6 to 3.2 eV too high.", "Energies are from the valence-band top, and states are counted down to −12 eV, or −17 for Zn 3d and Sb 5s. A shell may have gaps between its marks, so its centre is a mean and needn't be a level. Weight in a distant band can pull a mark far out, and the centre too.", "In reality the 5f states of U are much changed by spin–orbit coupling and by correlation, which are left out, so their figures are only a rough guide.", "The shares of the highest filled and the lowest empty state are means over any states that are degenerate with them. Those within 0.3 eV can differ, since a flatter band nearby can outweigh that state.", "The d shells of La and U are wide enough to take in part of the neighbours' states, so their weight in the filled states can be too high.", "The f shell of La is empty in the free atom, so its count is mixed in from other states, and its weight in the filled states depends much on the projection.", "r²SCAN puts the empty f levels of La too low, so their share of the lowest empty states can be too high.", "These states are calculated without spin–orbit coupling, which would split Sb 5p.", "The remaining notes are on the crystal's structure and ground state.", "A partly filled 5f shell has several states in r²SCAN, and a calculation can end in one that is up to 0.1 eV per atom above the lowest, with another gap and another ranking of the magnetic orders. In our tests, r²SCAN's volumes for metals with moments on uranium ran from 4% too small to 7% too large.", "r²SCAN puts the filled 5f levels of uranium too high and the empty ones too low, so the real gap may be much wider than r²SCAN's.", "r²SCAN can choose the wrong magnetic order, or give one to a crystal that really has none."], "caution": "Some of these results are doubtful; see the notes after them.", "structure": {"cell": {"a": 4.169, "c": 9.593}, "sites": [["La", "1a", 0, 0, 0], ["U", "1b", 0.5, 0.5, 0.2469], ["Zn", "2c", 0.5, 0, 0.6217], ["Sb", "1a", 0, 0, 0.4419], ["Sb", "1b", 0.5, 0.5, 0.8041], ["O", "2c", 0.5, 0, 0.1292]], "relaxed_in": "r²SCAN", "starting_structure": "a calculated one from the Open Quantum Materials Database"}, "values": {"filled_shells": {"La 5d": {"electrons_per_atom": 1.4, "centre_eV": -5.05, "lower_mark_eV": -7.7, "upper_mark_eV": -1.9}, "La 4f": {"electrons_per_atom": 0.2, "centre_eV": -3.81, "lower_mark_eV": -5.8, "upper_mark_eV": -0.6}, "U 6d": {"electrons_per_atom": 1.6, "centre_eV": -5.06, "lower_mark_eV": -8.1, "upper_mark_eV": -1.4}, "U 5f": {"electrons_per_atom": 3.1, "centre_eV": -0.47, "lower_mark_eV": -3.8, "upper_mark_eV": -0.1}, "Zn 3d": {"electrons_per_atom": 10.0, "centre_eV": -8.3, "lower_mark_eV": -8.6, "upper_mark_eV": -8.0}, "Sb 5s": {"electrons_per_atom": 1.7, "centre_eV": -10.09, "lower_mark_eV": -11.4, "upper_mark_eV": -5.7}, "Sb 5p": {"electrons_per_atom": 4.3, "centre_eV": -3.3, "lower_mark_eV": -6.3, "upper_mark_eV": -1.4}, "O 2p": {"electrons_per_atom": 4.7, "centre_eV": -5.29, "lower_mark_eV": -6.1, "upper_mark_eV": -4.3}}, "shares_within_0.3_eV_of_the_valence_band_top_percent": {"U 5f": 84, "U 6d": 4, "Sb 5p": 4, "O 2p": 2, "La 5d": 1, "La 4f": 1, "the rest": 3}, "shares_within_0.3_eV_of_the_conduction_band_bottom_percent": {"U 5f": 18, "La 5d": 7, "La 4f": 6, "Sb 5p": 4, "U 6d": 2, "O 2p": 1, "the rest": 62}, "shares_of_the_highest_filled_state_percent": {"U 5f": 82, "U 6d": 6, "O 2p": 4, "Sb 5p": 3, "La 4f": 1, "La 5d": 1, "the rest": 2}, "shares_of_the_lowest_empty_state_percent": {"U 5f": 15, "La 5d": 8, "La 4f": 6, "U 6d": 2, "O 2p": 1, "the rest": 68}}, "ground_state": {"method": "r²SCAN", "program": "our DFT code", "energy_above_hull_meV_per_atom": 56, "magnetic_order": "antiferromagnetic", "kind_of_order_is_decided_in_this_method": false}, "notes_on_the_results": {"notes": ["The rest of the states lies in shells that aren't named, such as most elements' outer s, or in no orbital, as between the atoms. At the conduction-band bottom it is so large that the named shells are a poor description. Most metals' empty p shells aren't projected on, so their neighbours' counts and shares take in part of that weight.", "The remaining notes are on the crystal's structure and ground state.", "The ground state's moments on uranium are the spins alone, without the orbital moments that spin–orbit coupling brings. The real moments on uranium, and their order, may be quite different, and in many such metals they vanish.", "The magnetic order is undecided, since the lowest states are too close to rank with confidence.", "In its magnetic order, a distortion shifts atoms by up to 0.03 Å, which is averaged out in the structure that is given."]}, "run_times": {"this_property": ["Our DFT code, r²SCAN single point with density of states (32 atoms, 5×5×5 k-mesh, 8×8×8 k-mesh for the density of states, spin-polarised): 7.6 min on 16 vCPUs (AMD EPYC)."]}}